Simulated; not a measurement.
{"formula": "LaPuO2I2", "space_group": "P4mm", "property": "magnetic ordering temperature, exchange couplings and magnons", "method": {"name": "r²SCAN linear response, with a classical Monte Carlo", "program": "The DFT code and UppASD 6.0.2", "known_error": "Our tests had too few crystals with such spins to give its error."}, "notes": ["These values belong to the calculated collinear order, which may well not be the real one, and another order would have others.", "The spins are turned slightly, with all the electrons free to relax, and the energy is mapped on E = −Σ J e·e over pairs of unit vectors, so a positive J favours parallel spins.", "The response is on a k-mesh of 54 points, with 252 empty bands and a smearing of 0.05 eV.", "The Curie–Weiss temperature is much rougher than an ordering temperature, and can have the wrong sign where couplings compete.", "With the same couplings, quantum spins S would have mean-field and Curie–Weiss temperatures (S + 1)/S times as large as these classical ones.", "The remaining notes are on the crystal's structure and ground state.", "A partly filled 5f shell has several states in r²SCAN, and a calculation can end in one that is up to 0.1 eV per atom above the lowest, with another gap and another ranking of the magnetic orders.", "r²SCAN puts the filled 5f levels of plutonium too high and the empty ones too low, so the real gap may be much wider than r²SCAN's, as it was by 1.5 to 2 eV in our tests of three dioxides.", "r²SCAN+rVV10 can choose the wrong magnetic order, or give one to a crystal that really has none."], "caution": "Some of these results are doubtful; see the notes after them.", "values": {"neel_temperature_K": null}, "structure": {"cell": {"a": 4.086, "c": 9.183}, "sites": [["La", "1a", 0, 0, 0], ["Pu", "1b", 0.5, 0.5, 0.2591], ["O", "2c", 0.5, 0, 0.1331], ["I", "1a", 0, 0, 0.4588], ["I", "1b", 0.5, 0.5, 0.7943]], "relaxed_in": "r²SCAN+rVV10", "starting_structure": "a calculated one from the Open Quantum Materials Database"}, "ground_state": {"method": "r²SCAN+rVV10", "program": "dft", "energy_above_hull_meV_per_atom": 7, "magnetic_order": "antiferromagnetic"}, "notes_on_the_results": {"notes": ["Because of the f moments of Pu, none of the figures below is given as a value.", "In this calculation it is an insulator, with a gap of 0.49 eV. That is judged on a k-mesh, between whose points so narrow a gap may close. Its spins are Pu 4.99 μB, with what they induce around them. Spin–orbit coupling is left out, and the functional describes the f moments of Pu badly, so what follows may be far from the truth.", "The chief couplings in meV, each with the first atom's number of such neighbours and how their spins lie: Pu–Pu +2.05 (2 at 4.09 Å, parallel), +1.32 (2 at 4.09 Å, opposed), +0.49 (4 at 5.78 Å, half opposed), +0.01 (8 at 9.14 Å, half opposed).", "All of one atom's couplings add up to: Pu +1.55 meV. In such a sum each counts as positive where it favours this order. The model fades them out between 7 and 14 Å, and each sum is of the faded ones, though the chief couplings are given whole. Pairs that the crystal's symmetry relates have different couplings in this order, which no Heisenberg model on a rigid lattice would give. One cause may be that the order strains the cell, so that the pairs' lengths differ from those listed by up to 0.05 Å. The couplings are therefore averaged, and then add up to: Pu −0.03 meV. In the model, parallel spins lie 4.4 meV per spin below this order, with the structure held.", "Cooled in UppASD, the model ends in another collinear order, 4.4 meV per spin below this order. In that state the Pu–Pu pairs at 4.09 Å that are opposed in this order have a mean cosine of +1.00, and the Pu–Pu pairs at 5.78 Å that are opposed in this order have a mean cosine of +1.00. That is for the averaged couplings. With those that were calculated, a small turn lowers this order's energy markedly, so a canted state or another order may lie lower.", "In a classical Monte Carlo (UppASD) the cooled state orders at 19 K, against 34 K in mean field. That state isn't the collinear order that was calculated. Couplings from small turns may not hold so far from the calculated order, so they suggest only that turning some spins would lower it. In one direction its order has next to no stiffness, since its layers or chains are hardly coupled or since couplings cancel, and a lone layer or chain of such spins never quite orders. So the Monte Carlo's figure is only an estimate: the temperature at which the order spreads across the finite sample that was simulated, or across one of its layers. Whether and where the real crystal orders would depend on its anisotropy and on quantum fluctuations, which are left out. The Curie–Weiss temperature is +34 K for these classical spins.", "In our tests this response put near neighbours' couplings up to about 4 meV too far in favour of the order that it started from. With couplings as weak as these, that can decide whether the order is stable, and raise its temperature and its magnons' energies and speeds.", "The remaining notes are on the crystal's structure and ground state.", "The ground state's moments on plutonium are the spins alone, without the orbital moments that spin–orbit coupling brings. The real moments on plutonium, and their order, may be quite different, or they may vanish.", "In its magnetic order, a distortion shifts atoms by up to 0.02 Å, which is averaged out in the structure that is given.", "The ground state's band edges weren't searched for again with spin–orbit coupling, so its gap with that may be too wide."]}, "run_times": {"this_property": ["r²SCAN single point (24 atoms, 45 k-points, spin-polarised, light settings): 97 s on 16 vCPUs (Intel Xeon).", "r²SCAN single point with exchange couplings (24 atoms, 54 k-points, spin-polarised): 18 min on 32 vCPUs (Intel Xeon).", "UppASD, classical Heisenberg Monte Carlo temperature scan with the model's ground state (4 spins and 156 couplings per cell, supercells of some thousands of spins): 54 s on 16 vCPUs (AMD EPYC).", "Together these used 11 vCPU-hours."]}}